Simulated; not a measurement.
{"formula": "Ca2As2O7", "space_group": "C2/m", "property": "electric field gradients and quadrupole couplings", "method": {"name": "r²SCAN", "program": "dft", "known_error": "In our tests on 74 crystals, 83 quadrupole couplings of various elements lay typically 10% from the measured ones, and within 25% four times in five, though small ones can be far off."}, "notes": ["The gradients are for atoms at rest. Vzz is the tensor's principal value of largest size. A coupling is the size of eQVzz/h, for the isotope's tabulated quadrupole moment Q (Stone, IAEA, INDC(NDS)-0833, 2021). A site's number counts its element's sites in the structure's order.", "The remaining notes are on the crystal's structure and ground state.", "A real form can lie above another if it is made at high pressure or temperature. DFT can also misrank two forms, as r²SCAN puts rutile above anatase, and hcp Co above bcc.", "The gap in r²SCAN is typically 20 to 30% too narrow, by our tests."], "caution": "The crystal's structure or ground state is in some doubt; see the notes after the results.", "structure": {"cell": {"a": 7.064, "b": 9.321, "c": 4.909, "beta": 101.5}, "sites": [["Ca", "4g", 0, 0.3067, 0], ["As", "4i", 0.226, 0, 0.4092], ["O", "2c", 0, 0, 0.5], ["O", "4i", 0.381, 0, 0.7135], ["O", "8j", 0.234, 0.1494, 0.2236]], "relaxed_in": "r²SCAN", "starting_structure": "a calculated one from the Materials Project"}, "values": {"sites": {"Ca": {"Vzz_1e21_V_per_m2": 2.3, "asymmetry": 0.51, "isotope": "43Ca", "quadrupole_coupling_size_MHz": 2.27, "highest_NQR_line_MHz": 0.474}, "As": {"Vzz_1e21_V_per_m2": 16.2, "asymmetry": 0.06, "Vzz_axis": "towards a neighbouring O", "isotope": "75As", "quadrupole_coupling_size_MHz": 122, "highest_NQR_line_MHz": 60.9}, "O1": {"Vzz_1e21_V_per_m2": 18.1, "asymmetry": 0.04, "isotope": "17O", "quadrupole_coupling_size_MHz": 11.2, "highest_NQR_line_MHz": 3.37}, "O2": {"Vzz_1e21_V_per_m2": 13.6, "asymmetry": 0.11, "isotope": "17O", "quadrupole_coupling_size_MHz": 8.42, "highest_NQR_line_MHz": 2.52}, "O3": {"Vzz_1e21_V_per_m2": 13.5, "asymmetry": 0.13, "isotope": "17O", "quadrupole_coupling_size_MHz": 8.37, "highest_NQR_line_MHz": 2.5}}}, "ground_state": {"method": "r²SCAN", "program": "dft", "energy_above_hull_meV_per_atom": 9, "magnetic_order": "none"}, "notes_on_the_results": {"notes": ["By Löwdin's projections, As's p orbital along the axis of Vzz holds 0.65 electrons, and the two across it 0.66 each on average. These counts move charge from anions to cations, so they compare only between sites with like neighbours, and to about 0.03 electron. So small an imbalance says little about the gradient.", "The remaining notes are on the crystal's structure and ground state.", "The crystal lies 9 meV per atom above another structure of this formula, one built by analogy with a form of Ca₂V₂O₇, in space group P-1."]}, "run_times": {"this_property": ["r²SCAN single point with electric field gradients (11 atoms, 256 k-points): 7 s on 4 vCPUs (AMD EPYC).", "r²SCAN single point (11 atoms, 256 k-points): 21 s on 4 vCPUs (AMD EPYC).", "Together these used 1.9 vCPU-minutes."]}}